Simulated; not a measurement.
{"material": "amorphous Hf₇₄La₁₇Si₉ oxynitride with 30% N", "nominal_atomic_percent": {"Hf": 27.77, "La": 6.38, "N": 18.74, "O": 43.74, "Si": 3.38}, "how_its_cells_were_made": "The learned potential PET-MAD-S 1.6 cooled 6 melts of about 100 atoms (starting temperature 4300 to 4500 K) at 95 to 99 K/ps, with its pressure corrected to DFT's, to 45% of their starting temperature, and then to 300 K in a few ps. VASP, in r²SCAN+rVV10 without spin, then relaxed each glass's atoms and volume at 0 K. Springs kept the hot anions from pairing. So fast a quench leaves more disorder than a real glass has, and the composition may really crystallise or unmix.", "cell": "Number 1 of 6. One cell's values scatter about the glass's.", "atoms_in_the_cell": {"Hf": 28, "La": 7, "N": 19, "O": 44, "Si": 3}, "structure": {"method": "A learned potential's quench, last relaxed in r²SCAN+rVV10 by our DFT code.", "cubic_cell_side_angstrom": 11.03, "positions_angstrom": {"Hf": [[10.63, 2.5, 8.33], [1.58, 7.82, 1.41], [5.2, 7.02, 9.74], [5.74, 8.09, 6.8], [6.76, 5.5, 3.57], [8.66, 2.19, 3.58], [4.47, 5.15, 6.05], [8.02, 3.78, 6.5], [0.97, 1.88, 5.49], [4.86, 2.83, 3.01], [9.02, 7.4, 5.92], [10.47, 9.82, 7.81], [2.62, 9.82, 5.74], [5.94, 0.07, 3.99], [4.85, 1.82, 6.95], [7.55, 9.27, 9.64], [4.72, 8.08, 3.83], [9.77, 5.45, 3.47], [7.53, 1.41, 9.2], [5.85, 4.27, 8.86], [2.07, 0.19, 8.68], [8.89, 6.39, 8.89], [1.52, 6.51, 4.13], [4.33, 5.68, 1.55], [2.4, 0.37, 2.87], [1.27, 3.43, 2.29], [7.35, 0.44, 1.27], [7.83, 10.55, 6.38]], "La": [[3.54, 2.43, 10.87], [8.73, 3.9, 0.33], [10.72, 9.54, 3.84], [4.53, 9.77, 0.54], [1.3, 6.88, 7.29], [7.9, 7.96, 1.67], [10.73, 0.23, 0.44]], "N": [[8.34, 7.0, 4.09], [1.81, 2.22, 9.16], [0.91, 3.5, 6.97], [6.29, 9.97, 2.3], [1.51, 9.81, 1.82], [8.21, 4.11, 4.5], [0.95, 6.85, 10.6], [3.22, 3.95, 1.83], [0.11, 7.21, 2.66], [6.67, 1.76, 2.82], [3.08, 7.12, 2.88], [8.62, 10.61, 8.44], [1.37, 10.98, 4.64], [6.3, 9.54, 5.46], [3.59, 7.16, 0.16], [9.56, 9.47, 5.93], [5.76, 6.97, 2.5], [10.15, 4.82, 9.38], [2.0, 4.97, 9.29]], "O": [[1.38, 8.3, 5.1], [5.3, 6.05, 7.76], [4.13, 1.1, 1.94], [9.85, 3.44, 2.4], [3.9, 10.08, 3.88], [0.31, 0.77, 7.32], [0.47, 10.34, 9.56], [6.23, 8.19, 10.99], [3.63, 3.65, 7.43], [3.33, 0.09, 10.17], [10.34, 1.89, 4.65], [5.99, 3.68, 6.73], [8.59, 10.02, 0.37], [6.54, 0.92, 7.37], [0.49, 4.28, 0.57], [5.91, 4.31, 2.01], [4.85, 1.65, 4.91], [3.92, 8.25, 5.9], [7.65, 3.46, 8.79], [7.28, 2.13, 0.09], [5.51, 8.78, 8.68], [6.44, 10.92, 10.35], [4.77, 4.94, 10.46], [5.24, 2.33, 9.07], [3.33, 0.44, 7.0], [10.68, 6.38, 5.37], [3.22, 7.26, 8.69], [9.1, 2.26, 7.12], [8.36, 5.61, 1.94], [5.71, 6.63, 5.2], [0.69, 4.7, 3.73], [5.01, 4.38, 4.33], [2.65, 5.73, 5.69], [8.49, 5.61, 6.99], [10.27, 7.72, 7.93], [7.81, 0.74, 4.87], [8.77, 7.78, 10.27], [9.17, 0.64, 2.26], [2.2, 2.33, 3.88], [9.61, 1.84, 9.97], [1.38, 1.58, 1.47], [1.58, 9.44, 7.46], [7.03, 5.84, 9.67], [7.68, 7.99, 7.57]], "Si": [[2.11, 3.61, 8.16], [2.52, 6.55, 9.98], [0.52, 5.19, 10.26]]}}, "density": {"method": "The volume that VASP's r²SCAN+rVV10 gave after the learned potential's quench.", "known_error": "It was 4% from the measured density (root mean square) in 45 oxide glasses and dense films.", "g_per_cm3": 8.69}, "thermal_conductivity": {"method": "Calculated by the harmonic theory of Allen and Feldman, in r²SCAN+rVV10 without spin, by our plane-wave PAW DFT code. That relaxed the cell's atoms again at its volume, to 0.003 eV/Å, and found its force constants by perturbation theory, at 500 eV and Γ. They were interpolated to 4×4×4 wavevectors, with the long-ranged forces of the Born charges. A mode's diffusivity sums its couplings to the others by the heat flux, and we gave that sum's delta function a Gaussian's standard deviation of 1.1 meV, which is four spacings of the lower half of the modes. The modes have Bose–Einstein statistics, and the structure is frozen at every temperature. Anharmonicity, the long free paths of sound waves, any electrons' heat and a film's interfaces are left out.", "known_error": "It usually reads low, and it failed its check on films. For about 55 bulk oxide glasses at room temperature, it gave a median 0.8 of the measured value, and 0.65 to 1.1 for eight in ten. About a quarter of those were measured as diffusivities, which we multiplied by our own heat capacities. For 19 oxide and nitride films the median was 0.8 too, but that range was 0.5 to 1.6, and it predicted the changes between one laboratory's films no better than assuming none. In–Zn and In–Ga–Zn oxides read 0.45 to 0.75, and no oxide of Hf or Zr could be checked. Other temperatures are nearly unchecked, and the cold values can be much lower still, as Si₃N₄'s was at 100 K.", "at_300_k_w_per_m_k": 0.784, "along_x_y_and_z_at_300_k_w_per_m_k": [0.744, 0.82, 0.788], "by_temperature_w_per_m_k": {"100 K": 0.395, "150 K": 0.538, "200 K": 0.647, "250 K": 0.727, "300 K": 0.784, "400 K": 0.856, "500 K": 0.896, "600 K": 0.919}}, "dielectric_response": {"method": "Perturbation theory in r²SCAN+rVV10 by our DFT code, on a shifted 2×2×2 mesh, with the ions' part from the harmonic modes at Γ. One soft mode can dominate that part in a cell.", "known_error": "These weren't themselves checked against measurements. In 356 oxide cells both constants were a median 2% above those of a method in VASP, whose static constant erred by about 25% against measured oxides. That one was 1.6 to 1.8 times too high for five of nine films with much La or Zr, and only 0.4 to 0.6 of the four highest measured constants, those of Nb₂O₅, SrTa₂O₆, LaLuO₃ and a bismuth borate.", "electronic_dielectric_constant": 5.12, "static_dielectric_constant": 25.2, "mean_born_charges_e": {"Hf": 4.84, "La": 4.32, "N": -3.11, "O": -2.63, "Si": 3.1}}, "run_times": ["r²SCAN+rVV10 relaxation, perturbation theory with a field and Allen–Feldman sums in our DFT code (101 atoms): 844 s on 16 vCPUs (AMD EPYC)."]}